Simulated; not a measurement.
{"formula": "LiAgTeCl6", "space_group": "P-31c", "property": "relaxed structure and formation energy", "method": {"name": "r²SCAN+rVV10", "program": "dft"}, "notes": ["A learned potential took the relaxation's first steps, and DFT finished it. No distortion of lower symmetry was looked for, except any that an order of spins or orbitals brings, so the crystal may be unstable against one.", "The values with spin–orbit coupling rest on a further run, with no atom moved. All the others leave it out.", "The hull is built from a list of measured and predicted phases of these elements, in the same method. Most of those were relaxed by a learned potential and then loosely by DFT, which in a few left the potential's cell as it was.", "In our tests the cohesive energies of 22 transition metals missed by 0.4 eV per atom on average, and a compound carries its elements' errors in proportion.", "The formation energy is relative to bcc Li, fcc Ag, trigonal Te and Cl₂ molecules.", "Our list of phases has no other structure of this formula, so none was compared.", "r²SCAN+rVV10 puts Cu's and Ag's filled d levels too high, so such a compound's gap is typically 1 to 2 eV too narrow, and can close.", "With spin–orbit coupling a gap in r²SCAN+rVV10 is usually too narrow, so it needn't be nearer the real one than the gap without."], "structure": {"cell": {"a": 6.435, "c": 11.926}, "sites": [["Li", "2c", "1/3", "2/3", 0.25], ["Ag", "2b", 0, 0, 0], ["Te", "2d", "2/3", "1/3", 0.25], ["Cl", "12i", -0.0023, 0.348, 0.628]], "relaxed_in": "r²SCAN+rVV10", "before_relaxation": {"source": "a calculated one from the Alexandria database", "space_group": "P-31c", "cell": {"a": 6.562, "c": 12.242}, "sites": [["Li", "2c", "1/3", "2/3", 0.25], ["Ag", "2b", 0, 0, 0], ["Te", "2d", "2/3", "1/3", 0.25], ["Cl", "12i", 0.0024, 0.3509, 0.6306]]}}, "values": {"formation_energy_eV_per_atom": -1.055, "energy_above_hull_meV_per_atom": 13, "cohesive_energy_eV_per_atom": 2.74, "band_gap_eV": 2.39, "gap_is_direct": false, "least_direct_gap_eV": 2.58, "density_g_per_cm3": 3.53, "volume_Å3_per_atom": 23.76, "magnetic_order": "none", "formation_energy_with_spin_orbit_eV_per_atom": -1.048, "band_gap_with_spin_orbit_eV": 2.22, "least_direct_gap_with_spin_orbit_eV": 2.4, "dimensions_of_bonding": 3, "is_polar": false, "nearest_neighbours_Å": {"Li–Cl": 2.54, "Te–Cl": 2.56, "Ag–Cl": 2.72}, "neighbours": {"Li": "6 Cl at 2.54 Å [LiCl₆ octahedron]", "Ag": "6 Cl at 2.72 Å [AgCl₆ octahedron]", "Te": "6 Cl at 2.56 Å [TeCl₆ octahedron, angles 86 to 92°]", "Cl": "1 Li at 2.54 Å, 1 Te at 2.56 Å and 1 Ag at 2.72 Å"}, "lowest_mixture_of_other_formulas": [{"formula": "TeCl4", "space_group": "C2/c", "share_of_atoms": 0.556, "formation_energy_eV_per_atom": -0.803, "structure_is_from": "the Materials Project"}, {"formula": "AgCl", "space_group": "Fm-3m", "share_of_atoms": 0.222, "formation_energy_eV_per_atom": -0.673, "structure_is_from": "the Materials Project"}, {"formula": "LiCl", "space_group": "Fm-3m", "share_of_atoms": 0.222, "formation_energy_eV_per_atom": -2.126, "structure_is_from": "the Materials Project"}], "energy_above_that_mixture_meV_per_atom": 13}, "notes_on_the_results": {"notes": ["Through its 6 Cl, Li shares edges with 3 Te, and corners with 6 Ag. Through its 6 Cl, Ag shares corners with 6 Li and 6 Te. Through its 6 Cl, Te shares edges with 3 Li, and corners with 6 Ag.", "No moments survive from a start with parallel spins.", "The band gap is indirect, from M to a point near k = (0.33, 0.33, 0.35). The least direct gap lies at a point near k = (0.43, 0.14, 0.27). Here k is in the reciprocal axes of the conventional cell."], "on_the_method": {"known_error": "On compounds with a large volume per atom in our tests, it missed measured formation enthalpies by 0.06 eV per atom and volumes by 1.7% on average. Its competing phases and elements may have used any of our builds. Put on one zero, their energies agreed within 0.13 meV per atom in nine of ten, but about one magnetic run in fifty ended in another state."}}, "run_times": {"relaxation_and_ground_state": ["The learned potential PET-MAD, first guess at the structure, which DFT may not use (18 atoms): 10 s on 4 vCPUs (Intel Xeon).", "r²SCAN+rVV10 single point, 2 runs (18 atoms): 10 s (18 k-points) and 26 s (32 k-points, spin-polarised) on 4 vCPUs (Intel Xeon).", "r²SCAN+rVV10 single point (18 atoms, 144 k-points): 5 s on 16 vCPUs (AMD EPYC).", "r²SCAN+rVV10 relaxation (18 atoms, 32 k-points, 6 steps): 15 s on 16 vCPUs (Intel Xeon).", "r²SCAN+rVV10 single point with band energies, 4 runs (18 atoms, 32 k-points): from 9 s (bands at 23 k-points) to 14 s (bands at 15 k-points) on 16 vCPUs (Intel Xeon), summing to 44 s.", "r²SCAN+rVV10+SOC single point with band energies, 2 runs (18 atoms, 18 k-points): 13 s (bands at 10 k-points) and 21 s (with a search for the band edges over many further k-points) on 16 vCPUs (Intel Xeon).", "Together these used 29 vCPU-minutes."]}}